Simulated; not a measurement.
{"formula": "Cs3PaSn2S6", "space_group": "C2/m", "property": "refractive index and optical absorption", "method": {"name": "r²SCAN+rVV10 by independent particles, moved to HSE06's gap, without excitons, local fields, phonons or spin–orbit coupling", "program": "dft", "known_error": "In our tests on 54 crystals with direct gaps over 1.2 eV, it missed the refractive index measured below the gap by 3% on average, while Abbe numbers were about a quarter too high, and absorption near the edge was often only half the measured."}, "notes": ["If p, d or f levels of Pa form a band edge, spin–orbit coupling mixes them, which can brighten a weak or forbidden transition, though not one that parity forbids. r²SCAN+rVV10 misplaces the f levels of Pa, so the transitions from or to them are unreliable.", "The onsets share the error of HSE06's gap. In our three tests on gaps that end in an empty f level, HSE06 without spin–orbit coupling lay 0 to 1.1 eV above the measured optical gap.", "Coordinates of k are in the reciprocal axes of the conventional cell.", "The remaining notes are on the crystal's structure and ground state.", "Few compounds of Pa have been made, so a missing competing phase is likelier than usual.", "The gap in r²SCAN+rVV10 is typically 20 to 30% too narrow, by our tests.", "With spin–orbit coupling a gap in r²SCAN+rVV10 is usually too narrow, so it needn't be nearer the real one than the gap without."], "caution": "Some of these results are doubtful; see the notes after them.", "structure": {"cell": {"a": 7.319, "b": 12.618, "c": 8.192, "beta": 106.98}, "sites": [["Cs", "2a", 0, 0, 0], ["Cs", "4g", 0, 0.3221, 0], ["Pa", "2d", 0, 0.5, 0.5], ["Sn", "4h", 0, 0.1659, 0.5], ["S", "4i", 0.2568, 0, 0.6882], ["S", "8j", 0.2141, 0.3457, 0.682]], "relaxed_in": "r²SCAN+rVV10", "starting_structure": "a calculated one from the Alexandria database"}, "values": {"refractive_index_at_long_wavelengths": 2.47, "electronic_permittivity": 6.08, "refractive_index_at_589_nm": 2.67, "refractive_index_at_589_nm_by_polarisation": {"perpendicular to the ab plane": 2.42, "along b": 2.79, "along a": 2.8}, "birefringence_at_long_wavelengths": 0.266, "birefringence_at_589_nm": 0.38, "abbe_number": null, "onset_of_direct_absorption_at_1_per_μm_eV": 2.62, "onset_above_band_gap_eV": 0.59, "onset_of_direct_absorption_at_10_per_μm_eV": 3.16, "direct_absorption_at_589_nm_per_μm": 0, "efficiency_of_an_ideal_solar_cell_0.5_μm_thick_by_direct_absorption_percent": 8.7}, "ground_state": {"method": "r²SCAN+rVV10", "program": "dft", "energy_above_hull_meV_per_atom": 23, "magnetic_order": "none"}, "notes_on_the_results": {"notes": ["Every transition is moved up by 0.82 eV, which makes the least direct gap 2.17 eV, as in HSE06. The band gap in HSE06 is 2.03 eV, and without phonons nothing is absorbed between the two.", "The transition across r²SCAN+rVV10's least direct gap, at the zone-boundary point k = (0, 0, 0.5), is forbidden or nearly so: its Kane energy 2|p|²/m is under 0.01 eV. The first transition at that point whose mean Kane energy is 1 eV or more lies 1.92 eV higher.", "Direct absorption that is under 1 per μm, but can still matter in a thick piece, begins at the least direct gap of 2.17 eV.", "The polarisations' onsets lie close together: their spread, from where one reaches 1 per μm to where all do, is 0.07 eV.", "Up to 9 eV, the mean ε₂, smoothed by 0.1 eV, has peaks of 10 at 4.1 eV, 9.1 at 6.0 eV and 4.4 at 8.4 eV.", "The mean index rises by 0.2384 from 656 to 486 nm, for an Abbe number of 7.0, which doesn't count, since the crystal absorbs at or near those wavelengths.", "Sunlight (AM1.5G) offers 14.0 mA/cm² above the band gap of 2.03 eV, of which a film 500 nm thick on a mirror, with no reflection at its front, absorbs 5.6 by direct transitions. With only the radiative loss of a perfect absorber with that gap, a film's efficiency would be 8.7%.", "Spin–orbit coupling, which is left out, narrows the least direct gap by 0.08 eV, and may move the onsets by as much. The absorption at 589 nm could then be much stronger."]}, "run_times": {"this_property": ["HSE06 single point with band energies (12 atoms, 45 k-points, bands at 6 k-points): 4.5 min on 16 vCPUs (Intel Xeon).", "r²SCAN+rVV10 single point with independent-particle optics (12 atoms, 48 k-points, 128 bands, k·p interpolation between the k-points): 1.9 min on 4 vCPUs (Intel Xeon).", "r²SCAN+rVV10 single point with independent-particle optics (12 atoms, 48 k-points, 1 k-point for the optics, 32 empty bands): 51 s on 4 vCPUs (Intel Xeon).", "Together these used 84 vCPU-minutes."]}}